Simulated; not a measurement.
{"formula": "YMgPt2Ge2", "space_group": "P-3m1", "property": "electric field gradients and quadrupole couplings", "method": {"name": "r²SCAN", "program": "dft", "known_error": "These runs use's own PAW data, which differ from the ground state's."}, "notes": ["The gradients are for atoms at rest. Vzz is the tensor's principal value of largest size. A coupling is the size of eQVzz/h, for the isotope's tabulated quadrupole moment Q (Stone, IAEA, INDC(NDS)-0833, 2021).", "Spin–orbit coupling is left out, which can move the gradients at and beside Pt. In our tests it moved some heavy elements' by next to nothing, and Bi's in Bi₂Se₃ by over half.", "We haven't compared a gradient at Pt with measurement, so the known error doesn't cover it."], "caution": "Some of these results are doubtful; see the notes after them.", "values": {"sites": {"Y": {"Vzz_1e21_V_per_m2": -1.02, "asymmetry": 0.0}, "Mg": {"Vzz_1e21_V_per_m2": 0.65, "asymmetry": 0.0, "isotope": "25Mg", "quadrupole_coupling_size_MHz": 3.13, "highest_NQR_line_MHz": 0.938}, "Pt": {"Vzz_1e21_V_per_m2": 21.6, "asymmetry": 0.0, "Vzz_axis": "along c"}, "Ge": {"Vzz_1e21_V_per_m2": 13.1, "asymmetry": 0.0, "isotope": "73Ge", "quadrupole_coupling_size_MHz": 62.2, "highest_NQR_line_MHz": 10.4}}}, "structure": {"cell": {"a": 4.316, "c": 6.779}, "sites": [["Y", "1a", 0, 0, 0], ["Mg", "1b", 0, 0, 0.5], ["Pt", "2d", "1/3", "2/3", 0.2926], ["Ge", "2d", "1/3", "2/3", 0.7165]], "relaxed_in": "r²SCAN", "starting_structure": "a guess, made by putting other elements into a known structure and scaling its cell"}, "ground_state": {"method": "r²SCAN", "program": "dft", "energy_above_hull_meV_per_atom": 18, "magnetic_order": "none"}, "notes_on_the_results": {"notes": ["By Löwdin's projections in the DFT code, Pt's d orbitals hold 9.09 electrons, and dxy + dx²−y² − (dxz + dyz)/2 − dz² is −0.06, with z along the axis of Vzz. These counts move charge from anions to cations, so they compare only between sites with like neighbours, and to about 0.03 electron. A positive imbalance makes Vzz more positive, but uneven p orbitals, which aren't counted, often outweigh it.", "The gradient at Pt is what is left of large parts that cancel.", "At Y, Mg and Ge, a coarser mesh of k-points may change the gradient by up to a quarter, or by 0.04 × 10²¹ V/m² where it is small."]}, "run_times": {"this_property": ["r²SCAN single point with electric field gradients (6 atoms, 4,356 k-points): 57 s on 4 vCPUs (Intel Xeon).", "r²SCAN single point with electric field gradients on a coarser k-mesh as a check (6 atoms, 2,250 k-points): 36 s on 4 vCPUs (Intel Xeon).", "r²SCAN single point (6 atoms, 972 k-points): 18 s on 4 vCPUs (AMD EPYC).", "Together these used 7.4 vCPU-minutes."]}}